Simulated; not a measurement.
{"formula": "LiV3O8", "space_group": "P2_1/m", "property": "band gap under pressure", "method": {"name": "r²SCAN, from cells of slightly less and more volume with the shape and atoms relaxed, at 0 K", "program": "dft", "known_error": "In our tests of r²SCAN on nine mostly stiff crystals without moments, the gap's dE/d ln V was on average 1.0 eV from the measured one and its dE/dP 7 meV per GPa, though a soft crystal's error per GPa can be many times that."}, "notes": ["The remaining notes are on the crystal's structure and ground state.", "The gap in r²SCAN is typically 20 to 30% too narrow, by our tests."], "caution": "Some of these results are doubtful; see the notes after them.", "structure": {"cell": {"a": 6.687, "b": 3.547, "c": 11.736, "beta": 104.67}, "sites": [["Li", "2e", 0.1839, 0.25, 0.1818], ["V", "2e", 0.6964, 0.25, 0.0381], ["V", "2e", 0.7304, 0.25, 0.3069], ["V", "2e", 0.8691, 0.25, 0.5808], ["O", "2e", 0.0527, 0.25, 0.4286], ["O", "2e", 0.1809, 0.25, 0.6758], ["O", "2e", 0.3928, 0.25, 0.9589], ["O", "2e", 0.5043, 0.25, 0.22], ["O", "2e", 0.6695, 0.25, 0.4506], ["O", "2e", 0.7628, 0.25, 0.6884], ["O", "2e", 0.8224, 0.25, 0.938], ["O", "2e", 0.8738, 0.25, 0.1731]], "relaxed_in": "r²SCAN", "starting_structure": "a calculated one from the Materials Project"}, "values": {"gap_slope_with_pressure_meV_per_GPa": 13.5, "gap_slope_with_log_volume_eV": -0.75, "least_direct_gap_slope_with_log_volume_eV": -0.25, "hydrostatic_bulk_modulus_GPa": 55.6}, "ground_state": {"method": "r²SCAN", "program": "dft", "energy_above_hull_meV_per_atom": 0, "band_gap_eV": 1.89, "magnetic_order": "none"}, "notes_on_the_results": {"notes": ["With 2% less and more volume (steps of 0.02 in ln V), and the shape and atoms relaxed, the pressure changes by +1.21 and −1.02 GPa, which is a bulk modulus of 55.6 GPa. Each 1% of volume changes a by 0.71%, b by 0.09% and c by 0.25%, and the angles too.", "The r²SCAN gap changes by +15 meV when squeezed and by −15 meV when stretched, so dE/d ln V is −0.75 eV and dE/dP is 13.5 meV per GPa.", "The least direct gap changes by +4 meV when squeezed and by −6 meV when stretched, so its dE/d ln V is −0.25 eV and its dE/dP is 4.5 meV per GPa.", "Its elastic constants didn't settle whether the structure is mechanically stable, and these results are for it with its symmetry kept.", "A slope of under 1 eV in the volume is within the method's error, so even its sign is unsure."]}, "run_times": {"this_property": ["r²SCAN relaxation in a fixed cell, 9 runs (24 atoms, 144 k-points): from 16 s (2 steps) to 43 s (8 steps) on 16 vCPUs (AMD EPYC), summing to 4.5 min.", "r²SCAN single point with band energies, 3 runs (24 atoms, 40 k-points, bands at 44 k-points): 8 to 11 s each on 16 vCPUs (AMD EPYC), summing to 29 s.", "Together these used 80 vCPU-minutes."]}}